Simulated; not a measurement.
{"formula": "SrZn2Ge2", "space_group": "I4/mmm", "property": "electric field gradients and quadrupole couplings", "method": {"name": "r²SCAN", "program": "dft", "known_error": "In our tests on 74 crystals, 83 quadrupole couplings of various elements lay typically 10% from the measured ones, and within 25% four times in five, though small ones can be far off."}, "notes": ["The gradients are for atoms at rest. Vzz is the tensor's principal value of largest size. A coupling is the size of eQVzz/h, for the isotope's tabulated quadrupole moment Q (Stone, IAEA, INDC(NDS)-0833, 2021)."], "caution": "Some of these results are doubtful; see the notes after them.", "values": {"sites": {"Sr": {"Vzz_1e21_V_per_m2": 2.17, "asymmetry": 0.0, "isotope": "87Sr", "quadrupole_coupling_size_MHz": 16.0, "highest_NQR_line_MHz": 2.67}, "Zn": {"Vzz_1e21_V_per_m2": -2.28, "asymmetry": 0.0, "Vzz_axis": "along c", "isotope": "67Zn", "quadrupole_coupling_size_MHz": 6.72, "highest_NQR_line_MHz": 2.02}, "Ge": {"Vzz_1e21_V_per_m2": 7.75, "asymmetry": 0.0, "isotope": "73Ge", "quadrupole_coupling_size_MHz": 36.8, "highest_NQR_line_MHz": 6.13}}}, "structure": {"cell": {"a": 4.393, "c": 10.499}, "sites": [["Sr", "2a", 0, 0, 0], ["Zn", "4d", 0, 0.5, 0.25], ["Ge", "4e", 0, 0, 0.3795]], "relaxed_in": "r²SCAN", "starting_structure": "a calculated one from the Materials Project"}, "ground_state": {"method": "r²SCAN", "program": "dft", "energy_above_hull_meV_per_atom": 0, "magnetic_order": "none"}, "notes_on_the_results": {"notes": ["At Sr and Ge, a coarser mesh of k-points may change the gradient by up to a quarter, or by 0.04 × 10²¹ V/m² where it is small."]}, "run_times": {"this_property": ["r²SCAN single point with electric field gradients, 2 runs (5 atoms): 9 s (1,944 k-points) and 21 s (4,000 k-points) on 4 vCPUs (AMD EPYC)."]}}